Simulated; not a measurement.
{"guest": "H", "face": "W(100)", "about": "H on the face and between the atoms under it. That bears on whether it gathers at the face of a growing film of W, or is buried in it.", "coverage": "1 H atom in the cell, or 1.2 on each nm²", "method": "Plane-wave PAW DFT in VASP 6.6.1, with its usual datasets at 450 eV. rev-vdW-DF2 made the structures, from the proposals of the learned potential PET-MAD. RPBE, BEEF-vdW and r²SCAN+rVV10 are single points on those, with all lengths scaled to each one's own lattice. The face is an ideal one, in a small cell with no other defect, and energies are electronic unless they say otherwise. The slab is W56, 9.4 Å thick with its lowest 16 atoms held, in a cell of 0.81 nm² by 23 Å. Its k-mesh is 3×3 for structures and 4×4 shifted for energies, which are extrapolated from a Gaussian smearing of 0.2 eV, and have a dipole correction. The slab's runs have no spin, and each state was tested for a magnet from one start in rev-vdW-DF2. Against rev-vdW-DF2's, lengths are +0.8% in RPBE, +0.5% in BEEF-vdW, -0.1% in r²SCAN+rVV10. A depth is measured from the surface that a ball of radius 4 Å traces as it rolls over the film's nuclei. An atom is on the face where that is negative, shallow down to 2.15 Å, and deep from there to 4.3 Å.", "search": "PET-MAD relaxed 224 starts of the atom, on the face and under it, and found 16 minima that leave the other atoms on their sites. DFT relaxed the lowest few of each zone, and also started in up to three shallow holes where PET-MAD has no minimum. A zone's state is the lowest that ended there. Any structure in which whole planes of the film had slid was set aside, even if lower, since these values are for the unfaulted film. PET-MAD then tried 86 bands between near minima, and 48 pushes of the atom. A top is the highest saddle that DFT converged on the lowest route that was found between two states, and was followed down on both sides. A route may begin at any site on the face whose depth is less than −0.8 Å, since moves along the face are taken to be easier. A lower state or route may exist, and a hop this near the face needn't have the bulk's barrier.", "known_errors": ["Our check against measurements, mostly quoted ones, had only lone atoms in pure metals, with no halogen and only two on a lattice site. It added the interstitials' zero-point energies. For the deepest H's energy against the enthalpy of solution in the bulk, in 14 cases (H), rev-vdW-DF2 was off by a mean 0.11 eV (24% of their mean size), and by 21% in the changes between them, which met our mark. The first figure is 42% in RPBE, 52% in BEEF-vdW and 23% in r²SCAN+rVV10. For the face's state against the deepest, beside the enthalpy of segregation, in 15 cases (C, S, Si and H), rev-vdW-DF2 was off by a mean 0.29 eV (23% of their mean size), and by 56% in the changes between them, which missed our mark. The first figure is 25% in RPBE, 25% in BEEF-vdW and 30% in r²SCAN+rVV10. Those on a lattice site were off by 0.70 eV (50%) and 0.75 eV (79%), against measurements that we had marked beforehand as weak.", "For the barriers against measured ones, most of which are of diffusion in the bulk and were set beside the inner hop's, in 15 cases (C, H, N and O), rev-vdW-DF2 was off by a mean 0.24 eV (18% of their mean size), and by 34% in the changes between them, which missed our mark. The first figure is 17% in RPBE, 19% in BEEF-vdW and 19% in r²SCAN+rVV10.", "In random samples, the differences between a case's states and tops moved by a mean 0.01 eV (1% of their mean size) and at most 0.10 eV, in 174 cases, with two more k-points each way in rev-vdW-DF2. Lone atoms' formation energies then moved by a mean 0.01 eV (1% of their mean size) and at most 0.14 eV, in 171 cases. The Bader charges' grid wasn't tested.", "Our DFT code, a second code with its own datasets, differed on the energies between states and tops by a mean 0.02 eV (1% of their mean size) and at most 0.14 eV, in 122 cases, and in r²SCAN+rVV10 by a mean 0.02 eV (1% of their mean size) and at most 0.15 eV, in 122 cases. It didn't repeat the formation energies.", "On lattice sites, a larger slab moved those differences in rev-vdW-DF2 by a mean 0.11 eV (13% of their mean size) and at most 0.53 eV, in 18 cases, and the formation energies by a mean 0.09 eV (5% of their mean size) and at most 0.59 eV, in 20 cases.", "Between the atoms, a larger slab moved those differences in rev-vdW-DF2 by a mean 0.08 eV (4% of their mean size) and at most 0.37 eV, in 9 cases, and the formation energies by a mean 0.05 eV (4% of their mean size) and at most 0.20 eV, in 9 cases.", "With three times the starts, on the same potential, 1 of 119 states and 1 of 15 tops were new or over 0.05 eV lower."], "states": {"on the face": {"formation_energy_eV": {"from": "½ H2, in the gas", "rev-vdW-DF2": -0.88, "RPBE": -0.8, "BEEF-vdW": -0.79, "r²SCAN+rVV10": -1.02, "range": "0.23 eV, 26% of their mean size", "signs": "agree"}, "in_rev-vdW-DF2": {"depth_Å": -1.6, "height_over_the_clean_face's_outermost_atoms_Å": 1.42, "nearest_neighbours_Å": {"W": [1.92, 1.92]}, "bader_charge_e": -0.43, "largest_move_of_a_film_atom_Å": 0.43, "strain_energy_of_the_film_without_its_guests_on_the_structures_mesh_eV": 0.07, "wavenumbers_cm-1": "455 1112 1270", "it_and_its_neighbours_Å": "H 0.00 0.00 1.42; W -1.04 -0.85 0.05; W 1.04 0.86 0.05"}}, "shallow": {"formation_energy_eV": {"from": "½ H2, in the gas", "rev-vdW-DF2": 0.76, "RPBE": 0.88, "BEEF-vdW": 0.94, "r²SCAN+rVV10": 0.72, "range": "0.22 eV, 27% of their mean size", "signs": "agree"}, "energy_over_that_on_the_face_eV": {"rev-vdW-DF2": 1.65, "RPBE": 1.68, "BEEF-vdW": 1.72, "r²SCAN+rVV10": 1.74, "range": "0.09 eV, 5% of their mean size", "signs": "agree"}, "in_rev-vdW-DF2": {"depth_Å": 0.82, "height_over_the_clean_face's_outermost_atoms_Å": -1.23, "nearest_neighbours_Å": {"W": [1.79, 1.84, 1.85, 2.01]}, "bader_charge_e": -0.51, "largest_move_of_a_film_atom_Å": 0.57, "strain_energy_of_the_film_without_its_guests_on_the_structures_mesh_eV": 0.29, "wavenumbers_cm-1": "645 1439 1680", "it_and_its_neighbours_Å": "H 0.00 0.00 -1.23; W 0.60 -0.97 0.15; W 0.54 1.74 -1.46; W -1.77 -0.51 -1.44; W 0.53 -0.55 -3.09"}}, "deep": {"formation_energy_eV": {"from": "½ H2, in the gas", "rev-vdW-DF2": 0.82, "RPBE": 0.95, "BEEF-vdW": 1.01, "r²SCAN+rVV10": 0.8, "range": "0.21 eV, 23% of their mean size", "signs": "agree"}, "energy_over_that_on_the_face_eV": {"rev-vdW-DF2": 1.71, "RPBE": 1.75, "BEEF-vdW": 1.8, "r²SCAN+rVV10": 1.82, "range": "0.11 eV, 6% of their mean size", "signs": "agree"}, "in_rev-vdW-DF2": {"depth_Å": 3.29, "height_over_the_clean_face's_outermost_atoms_Å": -3.79, "nearest_neighbours_Å": {"W": [1.84, 1.84, 1.85, 1.85]}, "bader_charge_e": -0.51, "largest_move_of_a_film_atom_Å": 0.09, "strain_energy_of_the_film_without_its_guests_on_the_structures_mesh_eV": 0.21, "wavenumbers_cm-1": "1123 1436 1603", "it_and_its_neighbours_Å": "H 0.00 0.00 -3.79; W -1.19 1.17 -3.03; W 1.19 -1.17 -3.03; W -1.15 -1.16 -4.67; W 1.15 1.16 -4.67"}}}, "barriers": {"rates": "By transition-state theory for one atom, at kT/h over the highest in free energy of the top and the two states, with no tunnelling or count of equivalent paths. Only that atom vibrates, harmonically and as in rev-vdW-DF2, with modes under 50 cm⁻¹ raised to that. At a top it has the two modes across its own motion.", "°C": [200, 300, 400], "from the face to the shallow state": {"route": "PET-MAD's route has 1 saddle. DFT tried the tops of 2 routes.", "inward": {"barrier_eV": {"rev-vdW-DF2": 1.65, "RPBE": 1.68, "BEEF-vdW": 1.72, "r²SCAN+rVV10": 1.74, "range": "0.09 eV, 5% of their mean size"}, "rev-vdW-DF2_zero_point_change_to_the_top_eV": 0.03, "rev-vdW-DF2_prefactor_at_300_°C_per_s": "7.6e+12", "log10_rate_constant_per_s": {"rev-vdW-DF2": [-5.3, -2.0, 0.2], "RPBE": [-5.6, -2.3, 0.0], "BEEF-vdW": [-6.1, -2.7, -0.3], "r²SCAN+rVV10": [-6.2, -2.8, -0.4], "range": [0.9, 0.8, 0.6]}}, "outward": {"barrier_eV": {"rev-vdW-DF2": 0.0, "RPBE": 0.0, "BEEF-vdW": 0.0, "r²SCAN+rVV10": 0.0, "range": "0.00 eV, of values near zero"}, "rev-vdW-DF2_zero_point_change_to_the_top_eV": -0.03, "rev-vdW-DF2_prefactor_at_300_°C_per_s": "9.5e+12", "log10_rate_constant_per_s": {"rev-vdW-DF2": [13.0, 13.1, 13.1], "RPBE": [13.0, 13.1, 13.1], "BEEF-vdW": [13.0, 13.1, 13.1], "r²SCAN+rVV10": [13.0, 13.1, 13.1], "range": [0.0, 0.0, 0.0]}}, "top_in_rev-vdW-DF2": {"depth_Å": 0.71, "height_over_the_clean_face's_outermost_atoms_Å": -1.13, "nearest_neighbours_Å": {"W": [1.78, 1.82, 1.84, 2.12]}, "bader_charge_e": -0.5, "largest_move_of_a_film_atom_Å": 0.6, "strain_energy_of_the_film_without_its_guests_on_the_structures_mesh_eV": 0.32, "wavenumbers_cm-1": "1517 1767", "it_and_its_neighbours_Å": "H 0.00 0.00 -1.13; W 0.67 -1.04 0.16; W 0.59 1.69 -1.46; W -1.72 -0.57 -1.44; W 0.58 -0.61 -3.07"}, "minima_on_its_two_sides_in_rev-vdW-DF2": {"outer": {"is": "on the face", "depth_Å": -0.28, "eV_against_the_top_on_the_structures_mesh": -0.72}, "inner": {"is": "shallow", "depth_Å": 0.81, "eV_against_the_top_on_the_structures_mesh": 0.0}}}, "from the shallow state to the deep state": {"route": "PET-MAD's route has 4 saddles, of which DFT tried the highest 4. DFT tried the tops of 2 routes.", "inward": {"barrier_eV": {"rev-vdW-DF2": 0.42, "RPBE": 0.41, "BEEF-vdW": 0.43, "r²SCAN+rVV10": 0.46, "range": "0.05 eV, 12% of their mean size"}, "rev-vdW-DF2_zero_point_change_to_the_top_eV": -0.04, "rev-vdW-DF2_prefactor_at_300_°C_per_s": "9.7e+12", "log10_rate_constant_per_s": {"rev-vdW-DF2": [8.9, 9.7, 10.2], "RPBE": [9.0, 9.7, 10.3], "BEEF-vdW": [8.8, 9.6, 10.1], "r²SCAN+rVV10": [8.5, 9.3, 9.9], "range": [0.5, 0.4, 0.4]}}, "outward": {"barrier_eV": {"rev-vdW-DF2": 0.36, "RPBE": 0.34, "BEEF-vdW": 0.36, "r²SCAN+rVV10": 0.37, "range": "0.03 eV, 8% of their mean size"}, "rev-vdW-DF2_zero_point_change_to_the_top_eV": -0.06, "rev-vdW-DF2_prefactor_at_300_°C_per_s": "1.1e+13", "log10_rate_constant_per_s": {"rev-vdW-DF2": [9.8, 10.4, 10.9], "RPBE": [10.0, 10.6, 11.0], "BEEF-vdW": [9.9, 10.5, 10.9], "r²SCAN+rVV10": [9.7, 10.3, 10.8], "range": [0.3, 0.3, 0.2]}}, "top_in_rev-vdW-DF2": {"depth_Å": 1.41, "height_over_the_clean_face's_outermost_atoms_Å": -1.78, "nearest_neighbours_Å": {"W": [1.82, 1.82, 1.85, 2.08, 2.27]}, "bader_charge_e": -0.43, "largest_move_of_a_film_atom_Å": 0.16, "strain_energy_of_the_film_without_its_guests_on_the_structures_mesh_eV": 0.34, "wavenumbers_cm-1": "1281 1840", "it_and_its_neighbours_Å": "H 0.00 0.00 -1.78; W -1.04 -1.45 -1.42; W 1.51 0.96 -1.41; W -0.92 0.91 -3.10; W -0.63 0.90 -0.01; W 1.31 -1.35 -3.06"}, "minima_on_its_two_sides_in_rev-vdW-DF2": {"outer": {"is": "shallow", "depth_Å": 1.15, "eV_against_the_top_on_the_structures_mesh": -0.11}, "inner": {"is": "shallow", "depth_Å": 1.87, "eV_against_the_top_on_the_structures_mesh": -0.18}}}}, "run_times": ["a search with the learned potential PET-MAD, 6 runs (56 to 57 atoms): 21 to 1,534 s each on 16 vCPUs (AMD EPYC, Intel Xeon).", "rev-vdW-DF2 single point on a slab in our DFT code, 6 runs (56 to 57 atoms): 42 to 95 s each on 16 vCPUs (AMD EPYC, Intel Xeon).", "r²SCAN+rVV10 single point on a slab in our DFT code, 6 runs (56 to 57 atoms): 133 to 296 s each on 16 vCPUs (AMD EPYC, Intel Xeon)."]}